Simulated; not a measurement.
{"formula": "Sc2WFe5B2", "space_group": "P4/mbm", "property": "altermagnetism and spin splitting", "method": {"name": "r²SCAN", "program": "dft", "known_error": "Its classing of a given order agreed with a second analysis for all 137 antiferromagnets in our tests, so it is as sure as the calculated order and structure."}, "notes": ["The values leave out spin–orbit coupling.", "The remaining notes are on the crystal's structure and ground state.", "r²SCAN puts the magnetic metals Cr, Fe and Co too low in energy beside many of their compounds, so one that has been made can seem unstable, most of all where that element is among its competing phases.", "r²SCAN can give a metal moments that are too large, or that the real one lacks, and can choose the wrong order."], "structure": {"cell": {"a": 9.086, "c": 2.961}, "sites": [["Sc", "4g", 0.1751, 0.6751, 0], ["W", "2a", 0, 0, 0], ["Fe", "2c", 0, 0.5, 0.5], ["Fe", "8j", 0.0656, 0.2211, 0.5], ["B", "4g", 0.3815, 0.8815, 0]], "relaxed_in": "r²SCAN", "starting_structure": "a calculated one from the Alexandria database"}, "values": {"is_altermagnet": false, "largest_spin_moment_within_a_sphere_μB": 2.22, "best_other_order_less_best_altermagnet_meV_per_magnetic_atom": -6.7}, "ground_state": {"method": "r²SCAN", "program": "dft", "energy_above_hull_meV_per_atom": 198, "magnetic_order": "antiferromagnetic"}, "notes_on_the_results": {"notes": ["In the calculated order, spins are parallel out to 2.74 Å, and opposed in all of the Fe1–Fe1 pairs at 2.96 Å and in half of the Fe2–Fe2 pairs at 2.96 Å. An element's sites are numbered as they come in the structure. The real crystal's pattern can be another.", "It isn't an altermagnet, since a translation takes one spin's atoms to the other's, which makes the two spins' bands the same at every k-point. Of the orders that were searched, the best altermagnet lies 6.7 meV per Fe higher."]}}